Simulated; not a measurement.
{"formula": "Y5ScN6", "space_group": "C2/m", "property": "point defect", "of": {"defect": "interstitial Sc"}, "method": {"name": "r²SCAN supercell at one k-point, searched from several starting structures in PBEsol, relaxed in VASP, given its energies by single points in our DFT code, corrected for its size, and set against HSE06's band edges", "program": "VASP 6.6.1 for the supercells' structures, with our DFT code for their energies, our DFT code for the band edges and the permittivity, and pydefect 0.10.1 for the correction", "known_error": "This sort of defect wasn't checked systematically, but donors' levels deeper than 0.1 eV were 0.4 eV from measured ones on average, and anion vacancies' 0.6 eV; formation energies were 0.5 eV off for Schottky and Frenkel pairs, nearly all in halides, and a like calculation of neutral oxygen vacancies was 0.8 eV off. All those tests but the oxygen vacancies' had VASP's energies for the supercells, and not our DFT code's. The cells weren't relaxed again in our DFT code, which would usually change the energies only slightly."}, "notes": ["Charges from +3 to +1 were calculated, in a supercell of 60 atoms whose images lie 9.7 Å apart. There, at one mean-value k-point, away from Γ, VASP relaxed six defect structures with PBEsol, and then, with r²SCAN, the best at each charge that the defect held. A relaxation stops, often at its first step in the second functional, once it is predicted to gain under 4 meV more in the first or 8 meV in the second, and that gain is counted. One that runs out of steps may have up to 50 meV left. The size correction (after Kumagai and Oba) uses a static permittivity of 94 to 135 by axis.", "N₂ is taken as no richer than at 1000 K and 1 bar, and all else is at 0 K.", "Only its likeliest places were calculated, so a lower one may have been missed. Only the nearest neighbours are listed, so longer bonds may be left out."], "caution": "Some of these results are doubtful; see the notes after them.", "structure": {"cell": {"a": 5.923, "b": 10.26, "c": 5.92, "beta": 109.47}, "sites": [["Y", "2a", 0, 0, 0], ["Y", "4g", 0, 0.335, 0], ["Y", "4h", 0, 0.1669, 0.5], ["Sc", "2d", 0, 0.5, 0.5], ["N", "4i", 0.2568, 0, 0.7452], ["N", "8j", 0.2443, 0.3375, 0.7455]], "relaxed_in": "r²SCAN", "starting_structure": "a calculated one from the Alexandria database"}, "values": {"host_band_gap_eV": 1.07, "stable_charges": [3, 2, 1, 0], "further_charges_may_be_stable": true, "transition_levels": [{"charges": "+3/+2", "above_valence_band_eV": 1.06, "below_conduction_band_eV": 0.01, "kind": "shallow donor"}, {"charges": "+2/+1", "above_valence_band_eV": 1.06, "below_conduction_band_eV": 0.0, "kind": "shallow donor"}, {"charges": "+1/0", "above_valence_band_eV": 1.07, "below_conduction_band_eV": 0.0, "kind": "shallow donor"}], "formation_energy_with_fermi_level_at_valence_band_top_eV": {"+3": 0.31, "+2": 1.37, "+1": 2.43, "0": 3.5}, "formation_energy_with_fermi_level_in_mid_gap_eV": 1.91, "growth_for_these_energies": {"favours_the_defect": "most", "chemical_potentials_from_elements_at_0_K_eV": {"Sc": -0.44}, "in_equilibrium_with": ["the phases into which the crystal would decompose, in its place", "elemental Y", "solid ScN from the Materials Project", "solid YN from the Materials Project"]}, "opposite_growth": {"chemical_potentials_from_elements_at_0_K_eV": {"Sc": -3.33}, "in_equilibrium_with": ["the phases into which the crystal would decompose, in its place", "N₂ gas at 1000 K and 1 bar", "solid ScN from the Materials Project"], "adds_to_formation_energy_eV": 2.89}}, "ground_state": {"method": "r²SCAN", "program": "our DFT code", "energy_above_hull_meV_per_atom": 35, "magnetic_order": "none"}, "notes_on_the_results": {"notes": ["Aligned by the mean electrostatic potential, HSE06's valence-band top lies 0.47 eV below r²SCAN's, and its conduction-band bottom 0.05 eV above r²SCAN's, whose gap is 0.55 eV with the supercell's settings. Unless it is said below, a deep level stays put while those edges move, so its depth changes by that edge's shift.", "The formation energies and levels are from single points in our DFT code with r²SCAN, at the same k-point, on the structures that VASP relaxed: the perfect cell's and the defect's at a charge of +3. The elements' energies are our DFT code's too, as the chemical potentials are. The structures, the spins, the orbitals that decide which states count and the band masses are VASP's. So are r²SCAN's own gap and band edges above.", "The level (+3/+2) is shallow: no deeper state of its electron was found by a search that began in PBEsol, and a hydrogen-like model with a calculated band mass of 0.23 free-electron masses binds it by under 0.01 eV. The level (+2/+1) is shallow: no deeper state of its electron was found by a search that began in PBEsol, and a hydrogen-like model with a calculated band mass of 0.23 free-electron masses binds it by under 0.01 eV. The level (+1/0) is shallow: no supercell had that charge, and a hydrogen-like model with a calculated band mass of 0.23 free-electron masses binds it by under 0.01 eV.", "At a charge of +3, it has 4 N at 2.02 to 2.11 Å.", "These energies put the crystal 35 meV per atom above its competing phases of other formulas, so it is taken as level with them, which narrows the chemical potentials' range or fixes them. From its element at 0 K, whatever else that would form, it costs 0.44 eV less.", "Where Sc has a partly filled d or f shell, its levels are less sure, since r²SCAN misplaces such a shell. No run was made at a charge of 0, so a deeper state there isn't ruled out. No run was made at a negative charge, since the search stops where PBEsol shows no level of the defect's own for more electrons, so such a state isn't ruled out.", "The remaining notes are on the crystal's structure and ground state.", "At its size, the gap in r²SCAN is typically 20 to 40% too narrow, by our tests, and can be under half the real one."]}, "run_times": {"this_property": ["Our DFT code, r²SCAN single point, 3 runs: from 7 s (12 atoms, 4×4×4 k-mesh) to 19 s (61 atoms, 1 k-point, charged cell) on 4 vCPUs, summing to 34 s.", "Our DFT code, HSE06 single point with band energies (12 atoms, 100 k-points, bands at 5 k-points): 63 s on 16 vCPUs (AMD EPYC).", "Our DFT code, r²SCAN single point with band energies (12 atoms, 5×5×5 k-mesh, bands at 4 k-points): 13 s on 4 vCPUs (AMD EPYC).", "Our DFT code, r²SCAN DFPT Γ-point phonons, permittivity and Born charges with their ground state (12 atoms, 135 k-points, 525-point k-mesh for the density and further k-points of its own for the field's response): 1.7 min on 16 vCPUs (AMD EPYC).", "pydefect, finite-size charge corrections, 7 runs: 2 s each on 4 vCPUs (Intel Xeon), summing to 14 s.", "Its runs, timed or not, include those on the perfect crystal, and any on an element, but not those behind its hull of competing phases."]}}